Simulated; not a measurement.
{"formula": "MgPt3B", "space_group": "C2", "property": "relaxed structure and formation energy", "method": {"name": "r²SCAN", "program": "our DFT code", "known_error": "On alloys and other crystals with few anions or none in our tests, it missed measured formation enthalpies by 0.05 eV per atom and volumes by 1.5% on average. Its competing phases and elements may have used any of our builds. Put on one zero, their energies agreed within 0.13 meV per atom in nine of ten, but about one magnetic run in fifty ended in another state."}, "notes": ["A learned potential took the relaxation's first steps, and DFT finished it. No distortion of lower symmetry was looked for, except any that an order of spins or orbitals brings, so the crystal may be unstable against one.", "The values with spin–orbit coupling rest on a further run, with no atom moved. All the others leave it out. In our tests on six compounds, our DFT code and VASP differed by 0.01 eV per atom on average in the coupling's effect on the formation energy.", "The hull is built from a list of measured and predicted phases of these elements, in the same method. Most of those were relaxed by a learned potential and then loosely by DFT, which in a few left the potential's cell as it was.", "In our tests the cohesive energies of 22 transition metals missed by 0.4 eV per atom on average, and a compound carries its elements' errors in proportion.", "The states at the Fermi level are averaged over about 0.1 eV.", "A label such as Mg1 counts that element's sites, in the structure's order.", "The formation energy is relative to hcp Mg, fcc Pt and α-rhombohedral B."], "caution": "Some of these results are doubtful; see the notes after them.", "structure": {"cell": {"a": 7.861, "b": 7.867, "c": 4.617, "beta": 100.4}, "sites": [["Mg", "2a", 0, 0, 0], ["Mg", "2a", 0, 0.4256, 0], ["Pt", "2b", 0, 0.2542, 0.5], ["Pt", "2b", 0, 0.6206, 0.5], ["Pt", "4c", 0.1858, 0.9347, 0.554], ["Pt", "4c", 0.2091, 0.7068, 0.0532], ["B", "4c", 0.2307, 0.1746, 0.3603]], "relaxed_in": "r²SCAN", "before_relaxation": {"source": "a calculated one from the Alexandria database", "space_group": "C2", "cell": {"a": 7.927, "b": 7.949, "c": 4.642, "beta": 100.07}, "sites": [["Mg", "2a", 0, 0, 0], ["Mg", "2a", 0, 0.4249, 0], ["Pt", "2b", 0, 0.2528, 0.5], ["Pt", "2b", 0, 0.6194, 0.5], ["Pt", "4c", 0.1858, 0.9336, 0.5526], ["Pt", "4c", 0.2091, 0.7062, 0.0523], ["B", "4c", 0.2317, 0.1739, 0.3648]]}}, "values": {"formation_energy_eV_per_atom": -0.603, "energy_above_hull_meV_per_atom": 29, "cohesive_energy_eV_per_atom": 5.59, "band_gap_eV": 0.0, "states_at_fermi_level_per_eV_per_atom": 0.27, "unenhanced_sommerfeld_coefficient_mJ_per_K2_per_mol_of_atoms": 0.63, "density_g_per_cm3": 14.67, "volume_Å3_per_atom": 14.04, "magnetic_order": "none", "formation_energy_with_spin_orbit_eV_per_atom": -0.566, "band_gap_with_spin_orbit_eV": 0.0, "states_at_fermi_level_with_spin_orbit_per_eV_per_atom": 0.27, "dimensions_of_bonding": 3, "is_polar": true, "nearest_neighbours_Å": {"Pt–B": 2.06, "Mg–B": 2.62, "Mg–Pt": 2.67}, "neighbours": {"Mg1": "2 B at 2.62 Å and 10 Pt at 2.76 to 3.05 Å", "Mg2": "10 Pt at 2.67 to 2.92 Å and 2 B at 2.98 Å [2 more B at 3.52 Å]", "Pt1": "2 B at 2.13 Å (146° apart), 4 Mg (2 at 2.67 and 2 at 3.05 Å) and 7 Pt (2 at 2.81, 1 at 2.88 and 4 at 2.90 Å)", "Pt2": "2 B at 2.14 Å (157° apart), 2 Mg at 2.77 Å and 9 Pt at 2.86 to 2.94 Å", "Pt3": "2 B at 2.14 and 2.16 Å (147° apart), 3 Mg (1 at 2.76, 1 at 2.78 and 1 at 2.92 Å) and 8 Pt at 2.83 to 2.96 Å", "Pt4": "2 B at 2.06 and 2.68 Å, 4 Mg at 2.74 to 2.91 Å and 6 Pt at 2.81 to 2.96 Å", "B": "6 Pt (5 at 2.06 to 2.16 and 1 at 2.68 Å) and 2 Mg at 2.62 and 2.98 Å"}, "shortest_distances_of_other_pairs_Å": {"Mg–Mg": 3.35}, "lowest_mixture_of_other_formulas": [{"formula": "Mg2Pt6B", "space_group": "Fm-3m", "share_of_atoms": 0.9, "formation_energy_eV_per_atom": -0.702, "structure_is_from": "Alexandria"}, {"formula": "B", "share_of_atoms": 0.1}], "energy_above_that_mixture_meV_per_atom": 29}, "notes_on_the_results": {"notes": ["Another structure of this formula, one from OQMD in space group R-3m, lies 5 meV per atom below the crystal. That structure has a formation energy of −0.608 eV per atom and 14.6 Å³ per atom, and is listed with 10 atoms in its primitive cell. On its own mesh of k-points, that structure's gap is zero in r²SCAN.", "No lower state came from starting with parallel spins.", "It has no gap, as the valence and conduction bands overlap, by at least 0.59 eV.", "With spin–orbit coupling it has no gap, as the valence and conduction bands overlap by at least 0.56 eV. Without it there is none, as they overlap by at least 0.59 eV. The two overlaps come from different k-points, so a change in them needn't all be the coupling's."]}, "run_times": {"relaxation_and_ground_state": ["The learned potential PET-MAD, first guess at the structure, which DFT may not use (10 atoms): 8 s on 4 vCPUs (AMD EPYC).", "Our DFT code, r²SCAN single point, 2 runs (10 atoms): 35 s (75 k-points, spin-polarised) and 36 s (288 k-points, light settings) on 4 vCPUs (Intel Xeon).", "Our DFT code, r²SCAN single point, 3 runs (10 atoms): from 9 s (288 k-points, spin-polarised, light settings) to 26 s (726 k-points) on 16 vCPUs, summing to 51 s.", "Our DFT code, r²SCAN relaxation (10 atoms, 288 k-points, 7 steps): 13 s on 16 vCPUs (Intel Xeon).", "Our DFT code, r²SCAN single point with band energies, 2 runs (10 atoms, 320 k-points): 42 s (bands at 429 k-points) and 78 s (bands at 1,533 k-points) on 16 vCPUs (Intel Xeon).", "Our DFT code, r²SCAN single point with band energies, 2 runs (10 atoms, 320 k-points): 39 s (bands at 17 k-points) and 54 s (bands at 22 k-points) on 4 vCPUs.", "Our DFT code, r²SCAN single point with density of states (10 atoms, 144 k-points, 1,152-point k-mesh for the density of states): 30 s on 16 vCPUs (Intel Xeon).", "Our DFT code, r²SCAN+SOC single point with density of states (10 atoms, 144 k-points, 1,152-point k-mesh for the density of states): 68 s on 16 vCPUs (Intel Xeon).", "Our DFT code, r²SCAN+SOC single point with band energies (10 atoms, 144 k-points, bands at 12 k-points): 26 s on 16 vCPUs (Intel Xeon).", "Together these used 94 vCPU-minutes."]}}